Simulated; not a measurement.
{"formula": "Bi2O2(SO3)", "space_group": "P1", "property": "Seebeck coefficient against doping and temperature", "of": {"carriers": "electrons"}, "method": {"name": "Boltzmann equation at a constant relaxation time, on r²SCAN's bands with spin–orbit coupling", "program": "The DFT code and BoltzTraP2 26.3.1", "known_error": "In our only tests with gaps over 1 eV in r²SCAN, on three oxides and TiCoSb, whose gaps reach 2.2 eV, it fell short of all 14 measured coefficients, typically by a third."}, "notes": ["BoltzTraP2 interpolated the bands from 528 k-points that symmetry leaves distinct, and misses further points near the edges by about 1 meV.", "Each mass is that of one parabolic band with as many electrons and the same conductivity or Seebeck coefficient.", "The values without an axis are for grains of all orientations side by side. In so low a symmetry the axes are the conductivity's principal ones, which are found anew at each doping and temperature.", "While one sign of carrier conducts, the coefficient depends on how the relaxation time changes with energy, and not on its length. The second set of values has scattering in proportion to the density of states, which in doped crystals missed measurements by more, nearly always falling short, and sometimes had the wrong sign.", "The highest power factor is sought among the dopings of 10¹⁷ to 10²¹ per cm³ that give the coefficient the carriers' own sign, and leave the Fermi level within 0.5 eV of the gap.", "Doping only moves the Fermi level in the static crystal's bands, which is crude at 10²¹ per cm³. Phonon drag and polarons are left out, and whether the crystal can be so doped or so heated isn't calculated.", "The remaining notes are on the crystal's structure and ground state.", "With spin–orbit coupling a gap in r²SCAN is usually too narrow, so it needn't be nearer the real one than the gap without."], "caution": "Some of these results are doubtful; see the notes after them.", "values": {"net_doping_per_cm3": [1e+18, 1e+19, 1e+20, 1e+21], "seebeck_coefficient_microvolt_per_K": {"300 K": [-469, -275, -112, -38], "600 K": [-575, -378, -196, -75], "900 K": [-643, -445, -256, -108]}, "seebeck_coefficient_with_scattering_by_density_of_states_microvolt_per_K": {"300 K": [-407, -215, -58, -19], "600 K": [-499, -303, -121, -30], "900 K": [-560, -362, -174, -48]}, "seebeck_coefficient_by_axis_microvolt_per_K": {"best conducting": {"300 K": [-471, -277, -115, -42], "600 K": [-581, -385, -204, -82], "900 K": [-654, -456, -267, -114]}, "second": {"300 K": [-468, -274, -110, -35], "600 K": [-568, -371, -187, -73], "900 K": [-633, -435, -246, -111]}, "third": {"300 K": [-467, -273, -111, -29], "600 K": [-570, -373, -189, -57], "900 K": [-630, -432, -241, -84]}}, "conductivity_over_relaxation_time_1e18_per_ohm_m_s": {"300 K": [0.034, 0.34, 3.1, 18], "600 K": [0.029, 0.28, 2.6, 18], "900 K": [0.024, 0.24, 2.3, 17]}, "conductivity_over_relaxation_time_by_axis_1e18_per_ohm_m_s": {"best conducting": {"300 K": [0.047, 0.47, 4.3, 30], "600 K": [0.041, 0.41, 3.8, 30], "900 K": [0.036, 0.35, 3.4, 28]}, "second": {"300 K": [0.036, 0.35, 3.1, 15], "600 K": [0.029, 0.29, 2.6, 15], "900 K": [0.023, 0.23, 2.2, 15]}, "third": {"300 K": [0.02, 0.2, 1.7, 8.9], "600 K": [0.016, 0.16, 1.5, 8.6], "900 K": [0.013, 0.13, 1.2, 7.9]}}, "undoped_seebeck_coefficient_microvolt_per_K": {"900 K": -45}, "undoped_seebeck_coefficient_with_scattering_by_density_of_states_microvolt_per_K": {"900 K": -299}, "undoped_seebeck_coefficient_by_axis_microvolt_per_K": {"best conducting": {"900 K": 183}, "second": {"900 K": -290}, "third": {"900 K": -301}}, "undoped_conductivity_over_relaxation_time_1e18_per_ohm_m_s": {"900 K": 3.7e-05}, "undoped_conductivity_over_relaxation_time_by_axis_1e18_per_ohm_m_s": {"best conducting": {"900 K": 5.9e-05}, "second": {"900 K": 3.4e-05}, "third": {"900 K": 1.9e-05}}, "undoped_carriers_of_each_sign_per_cm3": {"900 K": 830000000000000.0}, "fermi_level_above_the_conduction_band_bottom_eV": {"300 K": [-0.08, -0.01, 0.08, 0.28], "600 K": [-0.22, -0.09, 0.04, 0.27], "900 K": [-0.38, -0.2, -0.01, 0.25]}, "conductivity_mass_in_electron_masses": {"300 K": [0.82, 0.83, 0.92, 1.6], "600 K": [0.98, 0.99, 1.1, 1.6], "900 K": [1.2, 1.2, 1.2, 1.6]}, "seebeck_mass_in_electron_masses": {"300 K": [0.83, 0.83, 0.9, 1.3], "600 K": [0.94, 0.94, 1.0, 1.3], "900 K": [1.1, 1.1, 1.1, 1.3]}, "highest_power_factor_over_relaxation_time_1e10_W_per_m_K2_s": {"300 K": 3.9, "600 K": 11, "900 K": 20}, "doping_at_that_power_factor_per_cm3": {"300 K": 7e+19, "600 K": 3e+20, "900 K": 6e+20}, "seebeck_coefficient_at_that_power_factor_microvolt_per_K": {"300 K": -130, "600 K": -129, "900 K": -132}, "gap_of_these_bands_eV": 1.9}, "structure": {"cell": {"a": 4.154, "b": 4.244, "c": 6.966, "alpha": 105.49, "beta": 99.94, "gamma": 91.96}, "sites": [["Bi", "1a", 0, 0, 0], ["Bi", "1a", 0.4468, 0.3031, 0.6461], ["S", "1a", 0.7728, 0.5713, 0.3531], ["O", "1a", 0.1379, 0.5208, 0.3791], ["O", "1a", 0.5254, 0.8237, 0.8094], ["O", "1a", 0.644, 0.3762, 0.128], ["O", "1a", 0.7464, 0.9236, 0.355], ["O", "1a", 1.0029, 0.3303, 0.8113]], "relaxed_in": "r²SCAN", "starting_structure": "a calculated one from the Alexandria database"}, "ground_state": {"method": "r²SCAN", "program": "dft", "energy_above_hull_meV_per_atom": 102, "magnetic_order": "none"}, "notes_on_the_results": {"notes": ["The bands have a gap of 1.90 eV, against a gap of 2.52 eV without spin–orbit coupling.", "Within 0.3 eV of their bottom, the conduction bands have minima at a point near k = (0.15, 0.12, 0.2) (2 valleys, in one spin–orbit branch). Here k is in the reciprocal axes of the conventional cell. Valleys with a barrier of under 15 meV between them count as one. Where the coupling parts the spins, a valley that is named for a point may lie beside it.", "The undoped values hang on the gap, and the coefficient above all on the assumption that electrons and holes have the same relaxation time. At 900 K they hold only for a perfect crystal, since a real one's defects can outnumber so few carriers. At 900 K the coefficient can be tens of μV/K off, since the sums count no state over 18 kT from the Fermi level. At 300 and 600 K the gap is too wide for the sums to give them.", "The remaining notes are on the crystal's structure and ground state.", "Without spin–orbit coupling, a wide gap in r²SCAN of an oxide of Bi is typically within about 10% of the measured edge of absorption."]}, "run_times": {"this_property": ["r²SCAN+SOC single point with band energies, 3 runs (8 atoms, 90 k-points): from 16 s (bands at 75 k-points) to 35 s (bands at 303 k-points) on 16 vCPUs (AMD EPYC), summing to 72 s.", "BoltzTraP2, band interpolation and Boltzmann transport (8 atoms, 8 bands, 528 irreducible k-points): 14 s on 4 vCPUs (Intel Xeon).", "BoltzTraP2, band interpolation and search for valleys (8 atoms, 8 bands, 528 irreducible k-points): 10 s on 4 vCPUs (Intel Xeon).", "Together these used 21 vCPU-minutes."]}}